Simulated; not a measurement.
{"formula": "RbLi(NH2)2", "space_group": "Pnma", "property": "Seebeck coefficient against doping and temperature", "of": {"carriers": "holes"}, "method": {"name": "Boltzmann equation at a constant relaxation time, on HSE06's bands with spin–orbit coupling, as our own script fitted them to its levels and r²SCAN's", "program": "The DFT code and BoltzTraP2 26.3.1", "known_error": "In our only tests with gaps over 1 eV in r²SCAN, on three oxides and TiCoSb, whose gaps reach 2.2 eV, it fell short of all 14 measured coefficients, typically by a third. Our checks add no k-points between the lines that a note describes, so a value can occasionally be off by several times what they show, above all where many bands cross near an edge, as in a supercell."}, "notes": ["Each mass is that of one parabolic band with as many holes and the same conductivity or Seebeck coefficient.", "While one sign of carrier conducts, the coefficient depends on how the relaxation time changes with energy, and not on its length. The second set of values has scattering in proportion to the density of states, which in doped crystals missed measurements by more, nearly always falling short, and sometimes had the wrong sign.", "Doping only moves the Fermi level in the static crystal's bands, which is crude at 10²¹ per cm³. Phonon drag and polarons are left out, and whether the crystal can be so doped or so heated isn't calculated.", "The remaining notes are on the crystal's structure and ground state.", "The gap in r²SCAN+rVV10 is typically 20 to 30% too narrow, by our tests."], "caution": "Some of these results are doubtful; see the notes after them.", "structure": {"cell": {"a": 7.62, "b": 3.788, "c": 11.358}, "sites": [["Rb", "4c", 0.1282, 0.25, 0.2412], ["Li", "4c", 0.3837, 0.25, 0.5004], ["N", "4c", 0.1158, 0.25, 0.9092], ["N", "4c", 0.1564, 0.25, 0.6087], ["H", "4c", 0.1247, 0.25, 0.8193], ["H", "4c", 0.2442, 0.25, 0.9354], ["H", "8d", 0.092, 0.0418, 0.5707]], "relaxed_in": "r²SCAN+rVV10", "starting_structure": "a calculated one from the Materials Project"}, "values": {"net_doping_per_cm3": [1e+18, 1e+19, 1e+20, 1e+21], "seebeck_coefficient_microvolt_per_K": {"300 K": [668, 470, 275, 93], "600 K": [744, 546, 348, 154], "900 K": [791, 593, 395, 199]}, "seebeck_coefficient_with_scattering_by_density_of_states_microvolt_per_K": {"300 K": [613, 416, 223, 64], "600 K": [704, 506, 309, 118], "900 K": [758, 560, 362, 166]}, "seebeck_coefficient_by_axis_microvolt_per_K": {"a": {"300 K": [640, 442, 245, 68], "600 K": [770, 572, 377, 207], "900 K": [855, 657, 460, 273]}, "b": {"300 K": [673, 475, 279, 96], "600 K": [741, 543, 345, 148], "900 K": [782, 584, 386, 188]}, "c": {"300 K": [641, 443, 246, 69], "600 K": [760, 562, 365, 191], "900 K": [831, 633, 435, null]}}, "conductivity_over_relaxation_time_1e18_per_ohm_m_s": {"300 K": [0.0092, 0.091, 0.89, 6.8], "600 K": [0.0051, 0.051, 0.5, 4.1], "900 K": [0.003, 0.03, 0.3, 2.6]}, "conductivity_over_relaxation_time_by_axis_1e18_per_ohm_m_s": {"a": {"300 K": [0.0013, 0.012, 0.12, 0.67], "600 K": [0.00065, 0.0065, 0.063, 0.52], "900 K": [0.00048, 0.0048, 0.048, 0.44]}, "b": {"300 K": [0.024, 0.23, 2.3, 18], "600 K": [0.013, 0.13, 1.3, 11], "900 K": [0.0076, 0.076, 0.75, 6.5]}, "c": {"300 K": [0.0027, 0.027, 0.25, 1.5], "600 K": [0.0014, 0.014, 0.13, 1.1], "900 K": [0.00093, 0.0093, 0.092, null]}}, "fermi_level_below_the_valence_band_top_eV": {"300 K": [-0.14, -0.08, -0.02, 0.06], "600 K": [-0.35, -0.23, -0.11, 0.02], "900 K": [-0.59, -0.41, -0.23, -0.05]}, "conductivity_mass_in_electron_masses": {"300 K": [3.1, 3.1, 3.2, 4.2], "600 K": [5.5, 5.6, 5.7, 7.0], "900 K": [9.4, 9.4, 9.5, 11]}, "seebeck_mass_in_electron_masses": {"300 K": [3.9, 3.9, 3.9, 3.3], "600 K": [3.5, 3.5, 3.5, 3.2], "900 K": [3.3, 3.3, 3.3, 3.2]}, "highest_power_factor_over_relaxation_time_1e10_W_per_m_K2_s": {"300 K": 8.6, "600 K": 10, "900 K": 10}, "doping_at_that_power_factor_per_cm3": {"300 K": 3e+20, "600 K": 6e+20, "900 K": 1e+21}, "seebeck_coefficient_at_that_power_factor_microvolt_per_K": {"300 K": 175, "600 K": 192, "900 K": 199}, "gap_of_these_bands_eV": 4.11}, "ground_state": {"method": "r²SCAN+rVV10", "program": "dft", "energy_above_hull_meV_per_atom": 0, "magnetic_order": "none"}, "notes_on_the_results": {"notes": ["The bands are r²SCAN's, corrected by a fit to HSE06's own levels at 38 k-points. Near the edges the fit misses a point that is left out of it by about 1 meV, on average.", "The bands have a gap of 4.11 eV, against a gap of 3.24 eV in r²SCAN with spin–orbit coupling.", "Within 0.3 eV of their top, the valence bands have maxima at Γ (one valley), at the zone-boundary point k = (0, 0, 0.5) (one valley, 0.05 eV lower), at the zone-boundary point k = (0, 0.5, 0) (one valley, shared by 2 bands, 0.16 eV lower) and at the zone-boundary point k = (0.5, 0.5, 0.5) (one valley, shared by 2 bands, 0.22 eV lower). Here k is in the reciprocal axes of the conventional cell. Valleys with a barrier of under 15 meV between them count as one. Where two bands cross, the interpolation can make the crossing look like a valley.", "The sums count the calculated bands' states within 1.2 eV of the band edges, with BoltzTraP2's limit on the Fermi function's argument (fd._FD_XMAX) set to 60. For the second set, our script finds the mean squared velocity at each energy in bins of 0.005 meV, on up to eight randomly shifted k-meshes.", "BoltzTraP2 interpolated the bands from 468 k-points that symmetry leaves distinct, and misses further points near the edges by about 1 meV. The crystal's lattice planes lie up to 11.4 Å apart, so each k-point near a band edge was put on a line of 16 across the zone, at right angles to those planes. As a check, the sums were repeated with lines of half as many, and with a Fourier series that is smoother from one line to the next, each time with other random shifts. That changes the given tables of Seebeck coefficients and conductivities by 5% or less, with a coefficient's size taken as at least 86 μV/K and at most 500. Any that it changes by over 5%, or doesn't give, is null, as is an axis's coefficient wherever its conductivity is. So is any mass or power factor that rests on one, or itself changes by over 10%, or whose best doping isn't settled.", "The values without an axis are for grains of all orientations side by side. It can conduct under 5% as well along a as it does at best, so the coefficient there is of little use.", "The highest power factor is sought among the dopings of 10¹⁷ to 10²¹ per cm³ that give the coefficient the carriers' own sign, and leave the Fermi level within 0.5 eV of the gap. At 900 K it is still rising at one of those limits."]}, "run_times": {"this_property": ["r²SCAN single point (32 atoms, 24 k-points): 9 s on 4 vCPUs (AMD EPYC).", "r²SCAN single point (32 atoms, 120 k-points): 9 s on 16 vCPUs (AMD EPYC).", "r²SCAN single point with band energies (32 atoms, 24 k-points, bands at 70 k-points): 9 s on 16 vCPUs (AMD EPYC).", "r²SCAN single point with band energies, 2 runs (32 atoms, 24 k-points): 11 s (bands at 6 k-points) and 13 s (bands at 9 k-points) on 4 vCPUs (AMD EPYC).", "r²SCAN+SOC single point with band energies, 4 runs (32 atoms, 24 k-points): from 9 s (bands at 8 k-points) to 53 s (bands at 69 k-points) on 16 vCPUs (AMD EPYC), summing to 98 s.", "Gaussian-process model of a hybrid's correction to the bands, 3 runs: 1 s each on 4 vCPUs (AMD EPYC), summing to 3 s.", "HSE06+SOC single point with band energies, 2 runs (32 atoms, 18 k-points, light settings): 84 s (bands at 12 k-points) and 2.1 min (bands at 18 k-points) on 16 vCPUs (AMD EPYC).", "r²SCAN+SOC single point with band energies, 3 runs (32 atoms, 24 k-points): from 93 s to 2.6 min (both of those: bands at 123 k-points) on 16 vCPUs (Intel Xeon), summing to 5.8 min.", "BoltzTraP2, band interpolation and Boltzmann transport, 3 runs (32 atoms, 10 bands): from 11 s (252 irreducible k-points) to 17 s (468 irreducible k-points) on 4 vCPUs (AMD EPYC), summing to 40 s.", "BoltzTraP2, band interpolation and search for valleys (32 atoms, 10 bands, 104 irreducible k-points): 2 s on 4 vCPUs (AMD EPYC).", "Together these used 3.1 vCPU-hours."]}}